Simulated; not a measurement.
{"formula": "YPdAl", "space_group": "Pnma", "property": "Bader charges", "method": {"name": "r²SCAN, with Bader's analysis of the density", "program": "our DFT code", "known_error": "In our tests on over 100 crystals, our DFT code's and VASP's mean charges of an element differed by 0.01 e in the median, and by about 0.3 e at most, in perchlorates, where our DFT code's match a calculation with all the electrons."}, "notes": ["A Bader charge is not an oxidation state: in a salt it's usually smaller, and in an alloy it also counts how the atoms share the space.", "Our own script averages the atoms' charges, and gives any maximum of the density on a bond between two like atoms of a non-metal or metalloid to those atoms.", "Electrons between the atoms, as in an electride, count as an atom's unless the density has a maximum there."], "values": {"mean_charges_e": {"Y": 1.64, "Pd": -2.55, "Al": 0.9}, "mean_basin_volumes_Å3": {"Y": 15.8, "Pd": 30.5, "Al": 13.1}}, "structure": {"cell": {"a": 6.933, "b": 4.45, "c": 7.707}, "sites": [["Y", "4c", 0.0312, 0.25, 0.1813], ["Pd", "4c", 0.2759, 0.25, 0.884], ["Al", "4c", 0.1457, 0.25, 0.5639]], "relaxed_in": "r²SCAN", "starting_structure": "a calculated one from the Materials Project"}, "ground_state": {"method": "r²SCAN", "program": "our DFT code", "energy_above_hull_meV_per_atom": 0, "magnetic_order": "none"}, "run_times": {"this_property": ["Our DFT code, r²SCAN single point with Bader charges (12 atoms, 400 k-points): 11 s on 16 vCPUs (Intel Xeon)."]}}